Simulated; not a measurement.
{"series": "The resistance of grain boundaries in W (bcc): symmetric tilt about [11-2]", "what_changes": "the tilt angle, which is 0° on (1-10). A member keeps its usual name, which may be another description of the same boundary.", "about": "These values are gathered from the members' own records, and the series may have further members that aren't given here. A pair of members is compared in the methods that have both. The methods disagree on it if two put it in opposite orders, each by more than any stated margin, and it's otherwise too close to tell if one is within that margin. Signs are counted likewise. A percentage is null where the mean size is within the margin. Agreement between methods doesn't show that they're right.", "quantities": [{"quantity": "the specific resistance at 300 K, in fΩ m²", "methods_and_checks": ["Landauer transmission from plane-wave DFT, in r²SCAN, PBEsol, LAK (the meta-GGA of Lebeda, Aschebrock and Kümmel) and PBEsol+SOC (with spin–orbit coupling), across one flat, ordered boundary that r²SCAN relaxed from potentials' proposals. The resistance leaves out the perfect crystals' ballistic one. This method missed its lab check. As a share of what measured polycrystals show for each boundary crossed, which is itself uncertain by up to twofold, the median resistance of clean coincidence boundaries was about 90% in Al, 20% in Cu and 20% in Ni. Against less certain measurements it was about 50% in Au and 80% in Mo. Aluminium's coherent twin resisted 9 times as much as in its one measurement, in each of two programs. Earlier studies by this method missed too, as real boundaries in bulk metals resisted more than the calculated ones."], "members": [{"member": "Σ75 (7-51)[11-2] symmetric tilt boundary, at 23.1°", "r²SCAN": 1.21, "PBEsol": 1.09, "LAK": 1.47, "PBEsol+SOC": 1.31}, {"member": "Σ53 (6-41)[11-2] symmetric tilt boundary, at 27.5°", "note": "In the transmission's longer slab r²SCAN leaves a force of 0.11 eV/Å on a relaxed atom.", "r²SCAN": 1.3, "PBEsol": 1.2, "LAK": 1.54, "PBEsol+SOC": 1.42}, {"member": "Σ87 (11 -7 2)[11-2] symmetric tilt boundary, at 30.4°", "note": "In the transmission's longer slab r²SCAN leaves a force of 0.11 eV/Å on a relaxed atom.", "r²SCAN": 1.29, "PBEsol": 1.21, "LAK": 1.46, "PBEsol+SOC": 1.43}, {"member": "Σ55 (9-52)[11-2] symmetric tilt boundary, at 38.6°", "r²SCAN": 1.61, "PBEsol": 1.47, "LAK": 1.86, "PBEsol+SOC": 1.71}, {"member": "Σ21 (4-21)[11-2] symmetric tilt boundary, at 44.4°", "note": "In the transmission's longer slab r²SCAN leaves a force of 0.11 eV/Å on a relaxed atom.", "r²SCAN": 1.47, "PBEsol": 1.37, "LAK": 1.64, "PBEsol+SOC": 1.65}, {"member": "Σ31 (7-32)[11-2] symmetric tilt boundary, at 52.2°", "note": "In the transmission's longer slab r²SCAN leaves a force of 0.10 eV/Å on a relaxed atom.", "r²SCAN": 1.49, "PBEsol": 1.37, "LAK": 1.73, "PBEsol+SOC": 1.58}, {"member": "Σ11 (113)[1-10] symmetric tilt boundary, at 63.0°", "note": "In LAK: the program didn't reach its target for the k-points.", "r²SCAN": 1.34, "PBEsol": 1.24, "LAK": 1.48, "PBEsol+SOC": 1.53}, {"member": "Σ73 (11 -3 4)[11-2] symmetric tilt boundary, at 70.0°", "note": "In the transmission's longer slab r²SCAN leaves a force of 0.11 eV/Å on a relaxed atom.", "r²SCAN": 1.56, "PBEsol": 1.45, "LAK": 1.73, "PBEsol+SOC": 1.79}, {"member": "Σ77 (8-23)[11-2] symmetric tilt boundary, at 72.6°", "note": "In the transmission's longer slab r²SCAN leaves a force of 0.10 eV/Å on a relaxed atom.", "r²SCAN": 1.52, "PBEsol": 1.41, "LAK": 1.75, "PBEsol+SOC": 1.73}, {"member": "Σ15 (5-12)[11-2] symmetric tilt boundary, at 78.5°", "r²SCAN": 1.36, "PBEsol": 1.27, "LAK": 1.5, "PBEsol+SOC": 1.48}, {"member": "Σ59 (7-13)[11-2] symmetric tilt boundary, at 85.1°", "note": "In the transmission's longer slab r²SCAN leaves a force of 0.10 eV/Å on a relaxed atom.", "r²SCAN": 1.29, "PBEsol": 1.21, "LAK": 1.5, "PBEsol+SOC": 1.45}, {"member": "Σ49 (9-14)[11-2] symmetric tilt boundary, at 88.8°", "r²SCAN": 1.61, "PBEsol": 1.51, "LAK": 1.81, "PBEsol+SOC": 1.79}, {"member": "Σ5 (210)[001] symmetric tilt boundary, at 101.5°", "note": "In the transmission's longer slab r²SCAN leaves a force of 0.13 eV/Å on a relaxed atom.", "r²SCAN": 1.41, "PBEsol": 1.32, "LAK": 1.59, "PBEsol+SOC": 1.59}, {"member": "Σ79 (11 1 6)[11-2] symmetric tilt boundary, at 111.5°", "r²SCAN": 1.3, "PBEsol": 1.22, "LAK": 1.52, "PBEsol+SOC": 1.46}, {"member": "Σ33 (714)[11-2] symmetric tilt boundary, at 117.0°", "r²SCAN": 1.38, "PBEsol": 1.24, "LAK": 1.62, "PBEsol+SOC": 1.52}, {"member": "Σ35 (513)[11-2] symmetric tilt boundary, at 122.9°", "r²SCAN": 1.34, "PBEsol": 1.25, "LAK": 1.54, "PBEsol+SOC": 1.52}, {"member": "Σ7 (321)[-111] symmetric tilt boundary, at 135.6°", "r²SCAN": 1.17, "PBEsol": 1.09, "LAK": 1.36, "PBEsol+SOC": 1.28}, {"member": "Σ83 (735)[11-2] symmetric tilt boundary, at 143.8°", "note": "In the transmission's longer slab r²SCAN leaves a force of 0.12 eV/Å on a relaxed atom.", "r²SCAN": 1.35, "PBEsol": 1.23, "LAK": 1.59, "PBEsol+SOC": 1.44}, {"member": "Σ29 (423)[11-2] symmetric tilt boundary, at 149.6°", "note": "In the transmission's longer slab r²SCAN leaves a force of 0.13 eV/Å on a relaxed atom.", "r²SCAN": 1.59, "PBEsol": 1.43, "LAK": 1.9, "PBEsol+SOC": 1.63}, {"member": "Σ25 (534)[11-2] symmetric tilt boundary, at 156.9°", "r²SCAN": 1.31, "PBEsol": 1.19, "LAK": 1.54, "PBEsol+SOC": 1.43}, {"member": "Σ77 (645)[11-2] symmetric tilt boundary, at 161.4°", "note": "In the transmission's longer slab r²SCAN leaves a force of 0.13 eV/Å on a relaxed atom.", "r²SCAN": 1.37, "PBEsol": 1.23, "LAK": 1.63, "PBEsol+SOC": 1.46}, {"member": "Σ55 (756)[11-2] symmetric tilt boundary, at 164.5°", "note": "In the transmission's longer slab r²SCAN leaves a force of 0.12 eV/Å on a relaxed atom.", "r²SCAN": 1.3, "PBEsol": 1.19, "LAK": 1.58, "PBEsol+SOC": 1.4}, {"member": "Σ97 (978)[11-2] symmetric tilt boundary, at 168.3°", "note": "In the transmission's longer slab r²SCAN leaves a force of 0.12 eV/Å on a relaxed atom.", "r²SCAN": 1.43, "PBEsol": 1.3, "LAK": 1.75, "PBEsol+SOC": 1.51}, {"member": "Σ3 (111)[1-10] symmetric tilt boundary, at 180°", "r²SCAN": 1.47, "PBEsol": 1.41, "LAK": 1.68, "PBEsol+SOC": 1.44}], "agreement": {"margin": 0.02, "all methods": {"on_each_member's_sign": {"agree": 24, "disagree": 0}, "on_each_pair's_order": {"agree": 173, "disagree": 40, "too_close_to_tell": 63}}, "PBEsol against r²SCAN": {"on_each_member's_sign": {"agree": 24, "disagree": 0}, "on_each_pair's_order": {"agree": 225, "disagree": 0, "too_close_to_tell": 51}, "mean_difference": -0.107, "mean_absolute_difference_as_percent_of_the_mean_size": 7.7, "mean_absolute_difference_in_changes_between_members_as_percent_of_their_mean_size": 19.7}, "LAK against r²SCAN": {"on_each_member's_sign": {"agree": 24, "disagree": 0}, "on_each_pair's_order": {"agree": 212, "disagree": 12, "too_close_to_tell": 52}, "mean_difference": 0.221, "mean_absolute_difference_as_percent_of_the_mean_size": 15.8, "mean_absolute_difference_in_changes_between_members_as_percent_of_their_mean_size": 38.5}, "PBEsol+SOC against r²SCAN": {"on_each_member's_sign": {"agree": 24, "disagree": 0}, "on_each_pair's_order": {"agree": 209, "disagree": 11, "too_close_to_tell": 56}, "mean_difference": 0.128, "mean_absolute_difference_as_percent_of_the_mean_size": 9.4, "mean_absolute_difference_in_changes_between_members_as_percent_of_their_mean_size": 45.5}}}]}